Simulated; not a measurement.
{"formula": "La11Pt4In9", "space_group": "Cmmm", "property": "plasma frequency and Fermi velocity", "method": {"name": "r²SCAN", "program": "The DFT code and BoltzTraP2 26.3.1", "known_error": "In our tests on 28 metals, its plasma frequencies missed the measured ones by 13% in the median and were mostly too high, most of all in the magnets Fe and FeSn, at 1.7 and 2.6 times the measured."}, "notes": ["BoltzTraP2 interpolated the bands from 965 irreducible k-points. The sums over the Fermi surface are at 300 K, without spin–orbit coupling. The plasma frequency is Drude's, unscreened. All electrons are taken to have one mean free path λ, which isn't calculated. Correlations that make electrons heavier are left out."], "structure": {"cell": {"a": 15.2, "b": 22.76, "c": 3.914}, "sites": [["La", "2a", 0, 0, 0], ["La", "4g", 0.3112, 0, 0], ["La", "4i", 0, 0.1613, 0], ["La", "4i", 0, 0.3736, 0], ["La", "8p", 0.2445, 0.1717, 0], ["Pt", "8q", 0.1553, 0.3989, 0.5], ["In", "2c", 0.5, 0, 0.5], ["In", "8q", 0.1005, 0.264, 0.5], ["In", "8q", 0.1484, 0.0695, 0.5]], "relaxed_in": "r²SCAN", "starting_structure": "a calculated one from the Alexandria database"}, "values": {"plasma_frequency_eV": 2.27, "rms_fermi_velocity_1e5_m_per_s": 3.0, "resistivity_times_mean_free_path_1e-16_ohm_m2": 32.9, "lowest_plasma_frequency_eV": 1.4, "highest_plasma_frequency_eV": 3.24, "resistivity_times_mean_free_path_along_best_axis_1e-16_ohm_m2": 16.6, "resistivity_times_mean_free_path_along_worst_axis_1e-16_ohm_m2": 70.3}, "ground_state": {"method": "r²SCAN", "program": "dft", "energy_above_hull_meV_per_atom": 0, "magnetic_order": "none"}, "notes_on_the_results": {"notes": ["The plasma frequency is 3.24 eV along c, 1.73 along b and 1.40 along a, with a root mean square of 2.27. On their own k-mesh, these sums have 0.62 states per eV and atom at the Fermi level.", "The resistivity times λ is 16.6 × 10⁻¹⁶ Ω m² along c, 60.3 along b and 70.3 along a, with a harmonic mean of 32.9."]}, "run_times": {"this_property": ["r²SCAN single point with band energies, 10 runs (24 atoms, 90 k-points): from 30 s (bands at 60 k-points) to 3.1 min (bands at 483 k-points) on 16 vCPUs, summing to 17 min.", "BoltzTraP2, band interpolation and Boltzmann transport, 5 runs (24 atoms): from 3 s (16 bands, 28 irreducible k-points) to 9 s (17 bands, 965 irreducible k-points) on 4 vCPUs (AMD EPYC), summing to 25 s.", "Together these used 4.5 vCPU-hours."]}}